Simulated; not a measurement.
{"formula": "Ba2SrAs4", "space_group": "Fdd2", "property": "point defect", "of": {"defect": "C on As's site", "site": ["As", "16b", 0.0819, 0, 0.0145]}, "method": {"name": "HSE06 supercell at one k-point, with the atoms held where r²SCAN+rVV10 left them after a search in PBEsol, and corrected for its size", "program": "VASP 6.6.1, with our DFT code for the band gap and the permittivities, and pydefect 0.10.1 for the correction"}, "notes": ["Only the nearest neighbours are listed, so longer bonds may be left out."], "caution": "Some of these results are doubtful; see the notes after them.", "values": {"host_band_gap_eV": 1.18, "stable_charges": [1, 0, -1], "transition_levels": [{"charges": "+1/0", "above_valence_band_eV": 0.81, "below_conduction_band_eV": 0.37}, {"charges": "0/-1", "above_valence_band_eV": 1.09, "below_conduction_band_eV": 0.09}]}, "structure": {"cell": {"a": 15.409, "b": 18.753, "c": 6.078}, "sites": [["Ba", "16b", -0.0008, 0.168, 0], ["Sr", "8a", 0, 0, 0.5172], ["As", "16b", 0.0819, 0, 0.0145], ["As", "16b", 0.0943, 0.3287, 0.9967]], "relaxed_in": "r²SCAN+rVV10", "starting_structure": "a calculated one, made by putting other elements into a structure from the Materials Project or the Crystallography Open Database and relaxing it with the learned potential PET-OMat"}, "ground_state": {"method": "r²SCAN+rVV10", "program": "our DFT code", "energy_above_hull_meV_per_atom": 7, "magnetic_order": "none"}, "notes_on_the_results": {"notes": ["Charges from +1 to −1 were calculated, in a supercell of 56 atoms whose images lie 12.2 Å apart. There, at one mean-value k-point, away from Γ, VASP relaxed ten defect structures with PBEsol, and then, with r²SCAN+rVV10, the best at each charge that the defect held. A relaxation stops, often at its first step in the second functional, once it is predicted to gain under 4 meV more in the first or 8 meV in the second, and that gain is counted. One that runs out of steps may have up to 50 meV left. The size correction (after Kumagai and Oba) uses a static permittivity of 13.5 to 18.7 by axis. Of two sites it is on the one that is lowest at a charge of −1, by 0.37 eV in PBEsol. Its other charges were started only there, and on another site its levels may differ.", "VASP then ran HSE06 on four of the defect's structures and on the perfect cell, with the atoms held. Those are the states that were stable in r²SCAN or might become so, and the hybrid hasn't tested any other charge. The valence-band top is the perfect cell's highest level, moved by r²SCAN's step from its k-point to the true top, and the gap of 1.2 eV is HSE06's by our DFT code.", "As the Fermi level rises through the gap, the defect's charge goes from +1 to 0, then −1. (+1/0) lies 0.81 eV above the valence-band top and 0.37 eV below the conduction-band bottom. (0/−1) lies 1.09 eV above the valence-band top and 0.09 eV below the conduction-band bottom.", "Counting from the valence-band top, the study from r²SCAN+rVV10's energies, in the same gap, has (+1/0) at 0.75 eV; (0/−1) at 1.02 eV.", "At a charge of −1, it has 2 As at 1.97 to 2.05 Å, where As had 2 As at 2.47 to 2.52 Å, and lies 0.3 Å off the site. At a charge of 0, with one unpaired electron and 54% of the atoms' spin on one C, it has 2 As at 1.93 Å, where As had 2 As at 2.47 to 2.52 Å, and lies 0.6 Å off the site. At a charge of +1, it has 2 As at 1.87 Å, where As had 2 As at 2.47 to 2.52 Å, and lies 0.7 Å off the site.", "The level (0/−1) lies so near the conduction-band bottom that the charge −1 may not be stable.", "The remaining notes are on the crystal's structure and ground state.", "At its size, the gap in r²SCAN+rVV10 is typically 20 to 40% too narrow, by our tests, and can be under half the real one."], "on_the_method": {"known_error": "Only two deep acceptors' levels were checked, which were 0.06 and 0.13 eV deeper than measured."}}, "run_times": {"this_property": ["Our DFT code, r²SCAN single point, 2 runs (14 atoms): 17 s (24 k-points) and 42 s (96 k-points) on 4 vCPUs (AMD EPYC).", "Our DFT code, r²SCAN single point with band energies (14 atoms, 48 k-points, bands at 88 k-points): 30 s on 16 vCPUs (AMD EPYC).", "Our DFT code, r²SCAN single point with band energies (14 atoms, 48 k-points, bands at 4 k-points): 28 s on 4 vCPUs (AMD EPYC).", "Our DFT code, HSE06 single point with band energies (14 atoms, 45 k-points, bands at 2 k-points): 4.7 min on 16 vCPUs (AMD EPYC).", "Our DFT code, r²SCAN single point with band energies (14 atoms, 75 k-points, bands at 4 k-points): 45 s on 4 vCPUs (Intel Xeon).", "Our DFT code, r²SCAN DFPT Γ-point phonons, permittivity and Born charges with their ground state (14 atoms, 48 k-points, further k-points of its own for the field's response): 2.4 min on 16 vCPUs (AMD EPYC).", "pydefect, finite-size charge corrections, 22 runs: 2 to 3 s each on 4 vCPUs, summing to 50 s.", "Its runs, timed or not, include those on the perfect crystal, and the semilocal search for the defect's structures."]}}